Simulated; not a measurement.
{"material": "amorphous La₂O₃", "defect": "Ni in place of La", "method": "These results are calculated by density functional theory, in the hybrid HSE06 unless a key names another functional. The film is modelled by 6 periodic cells, with no surface, which were chosen from 9 for a low energy and a wide gap. First the learned potential PET-MAD-S 1.6 quenched them from the melt at about 400 K/ps, with springs to keep hot anions from pairing. r²SCAN then aged each by keeping whichever of over 100 local disturbances lowered it, and r²SCAN+rVV10 relaxed it to zero stress. Plain r²SCAN then relaxed its atoms once more. Each site is a random La atom of a cell. The film only relaxes about the defect, and isn't melted or annealed with it, so an impurity that was there during growth may be bonded otherwise. Our plane-wave PAW DFT code relaxed each charge at fixed volume and spin, first in r²SCAN (500 eV) from distorted starts and from the neighbouring charges' structures, and then in HSE06 (450 eV) from the best of those, at Γ. Spin–orbit coupling and zero-point motion are left out. Charged cells have Kumagai and Oba's correction, and vertical levels that of Gake et al., both in our own code, with the film's dielectric constants from perturbation theory in r²SCAN, at Γ in one to three of its cells.", "known_error": "In our tests, mostly on vacancies, H and main-group guests in oxides and nitrides, a site's thermodynamic level in HSE06 moved by 0.05 eV in VASP at the same structures (root mean square), by 0.2 in a cell four times as large, and by 0.2 with 60% more starts, which moved a mean of six sites by 0.1. Most hardly moved, and a few by 1 eV or more. Those starts moved HSE06's vertical levels by 0.4 eV, and formation energies in both HSE06 and r²SCAN by 0.2, apart from two sites in Si₃N₄. Where we compared them, HSE06's gaps of such cells lay from about 1.5 eV under measured ones (SiO₂ and AlN) to about 1 over (Nb₂O₅), so whether a level near an edge is in a real film's gap isn't settled.", "check_against_measurements": "In HSE06, eleven vertical levels in amorphous oxides were 0.9 eV from measured absorption, photoemission and detrapping energies (root mean square), which misses our bar of 0.6, though an absorption also has the attraction that these leave out. The error in a change was 1.2 eV, against 2.1 for predicting none. HSE06's thermodynamic levels in two silicate glasses failed against redox potentials in melts: under 80% of pairs were in order, and changes were worse than predicting none. A melt compensates each charge and these cells don't, and the errors follow the defect's charge, by about 1 eV for each unit.", "definitions": "A level is the Fermi level at which two relaxed charges are equal in energy, whatever barrier lies between them. A vertical level keeps the atoms of its first charge, and has no attraction between electron and hole. Each method's edges are its own highest filled and lowest empty levels of the same cell with nothing added. They can be tail states, and they and the film's own traps can lie on the miscoordinated atoms that a fast quench leaves. U is the level at which a charge gains an electron less that at which it loses one. It is given only at sites where every carrier is on or beside the defect, and the spin on the Ni changes in both steps with no bond between anions made or broken, so its mean needn't be the difference of the mean levels. A carrier counts as spread if under about half of it lies in a sphere of 15 atoms' volume. So small a cell can't hold a shallow, hydrogen-like state. A state with no unpaired electron is spin-restricted. Each method has its own state of each charge, which is the lowest that it found, except that one with a spread carrier has to be 0.7 eV lower to count, and one with a carrier trapped elsewhere 0.5 eV. Charges that weren't tried can be lower, as the film itself can trap further carriers. A bond is any contact within 0.45 Å of the covalent radii's sum that no third atom bridges at over 80°. Formation energies have the Fermi level at the method's own valence edge, and exchange atoms with fcc Ni and double hcp La. They leave out what the glass itself gained, where undoing the defect shows a gain. If the Ni held all the change, its formal valence would be the charge plus 3. An atom's spin or share is that in its Voronoi cell.", "charges_tried": ["+1", "0", "−1", "−2"], "site": "1 of 6", "place_angstrom": [8.21, 11.82, 6.51], "bonds_of_the_La_that_was_there_in_r2scan": "O at 2.32, O at 2.33, O at 2.38, O at 2.44, O at 2.46, O at 2.72 Å", "the_host_cells_atoms_by_number_of_bonds_in_r2scan": {"La": {"5": 2, "6": 22, "7": 17, "8": 1}, "O": {"3": 2, "4": 44, "5": 15, "6": 2}}, "structure_before_relaxing_made_from_the_r2scan_host": {"lattice_angstrom": [[12.027, 0.23, 0.23], [0.225, 12.414, -0.317], [0.245, -0.328, 12.133]], "positions_angstrom": {"La1": [6.06, 0.1, 10.28], "La2": [2.31, 11.12, 9.7], "La3": [4.23, 10.18, 3.52], "La4": [5.82, 3.58, 11.82], "La5": [10.24, 11.91, 10.28], "La6": [8.06, 4.83, 2.61], "La7": [2.68, 5.59, 10.48], "La8": [1.64, 2.22, 10.28], "La9": [10.46, 7.85, 5.32], "La10": [8.44, 8.94, 8.68], "La11": [3.69, 0.41, 1.14], "La12": [8.68, 6.9, 11.78], "La13": [6.08, 7.59, 5.55], "La14": [1.89, 1.33, 4.78], "La15": [4.69, 2.47, 7.89], "La16": [1.86, 6.72, 3.96], "La17": [10.92, 2.04, 8.06], "La18": [7.89, 3.05, 5.91], "La19": [10.48, 9.98, 0.78], "La20": [12.02, 8.44, 9.94], "La21": [5.65, 0.74, 4.33], "La22": [10.21, 0.74, 4.25], "La23": [6.44, 10.21, 0.36], "La24": [6.69, 5.4, 8.74], "La25": [4.8, 11.11, 6.89], "La26": [12.77, 10.44, 3.64], "La27": [10.15, 3.08, 11.61], "La28": [5.02, 7.0, 1.94], "La29": [11.16, 4.2, 4.68], "La30": [8.05, 9.98, 3.64], "La31": [2.45, 8.18, 7.1], "La32": [12.13, 0.87, 1.32], "La33": [2.09, 3.74, 1.67], "La34": [11.43, 6.48, 1.63], "La35": [10.75, 5.68, 8.29], "La36": [7.64, 1.15, 1.41], "La37": [1.79, 4.49, 6.97], "La38": [4.96, 8.41, 9.93], "La39": [-0.36, 10.62, 6.63], "La40": [4.68, 4.27, 4.52], "La41": [2.13, 8.89, 0.52], "O42": [6.67, 15.31, 3.55], "O43": [10.18, 0.83, 12.66], "O44": [6.18, 3.08, 9.66], "O45": [8.02, 11.68, 11.45], "O46": [12.71, 5.19, 3.24], "O47": [3.74, 9.72, 8.36], "O48": [10.08, 10.51, 5.04], "O49": [8.19, 8.41, 5.53], "O50": [3.61, -0.27, 5.23], "O51": [4.93, 5.98, 10.16], "O52": [11.24, 11.61, 2.31], "O53": [4.13, 9.05, 5.65], "O54": [0.99, 9.72, 8.24], "O55": [7.79, 3.27, 0.75], "O56": [0.81, 8.76, 5.38], "O57": [8.37, 9.17, 1.33], "O58": [9.26, 3.05, 3.93], "O59": [9.66, 4.15, 6.99], "O60": [2.84, 3.67, 8.86], "O61": [6.36, 1.2, 6.61], "O62": [0.34, 0.31, 9.21], "O63": [3.15, 6.08, 5.79], "O64": [12.26, -0.14, 5.5], "O65": [0.18, 1.83, 3.12], "O66": [6.65, 5.93, 0.74], "O67": [6.82, 10.91, 8.23], "O68": [5.76, 1.3, 12.34], "O69": [12.46, 2.97, 6.36], "O70": [11.65, 3.73, 9.54], "O71": [9.92, 6.11, 3.69], "O72": [10.47, 8.05, 7.76], "O73": [12.19, 3.25, 0.33], "O74": [6.25, 5.93, 3.83], "O75": [5.4, -0.7, 2.39], "O76": [9.75, 11.13, 8.1], "O77": [3.37, 2.08, 2.91], "O78": [2.57, 8.07, 10.4], "O79": [2.37, 11.26, 1.96], "O80": [3.37, 2.91, 5.96], "O81": [1.17, 6.3, 8.57], "O82": [11.95, 6.03, 6.03], "O83": [6.0, 8.74, 3.21], "O84": [3.52, 5.35, 2.78], "O85": [7.18, 8.46, 10.69], "O86": [1.92, 6.2, 12.65], "O87": [3.96, 0.41, 8.9], "O88": [8.23, 12.45, 3.33], "O89": [9.57, 5.42, 0.74], "O90": [2.79, 8.46, 2.81], "O91": [9.47, 1.61, 9.86], "O92": [2.41, 12.83, 11.41], "O93": [6.44, 10.93, 5.06], "O94": [6.06, 4.38, 6.74], "O95": [6.32, 7.57, 7.95], "O96": [8.83, 6.16, 9.56], "O97": [11.71, 8.67, 2.54], "O98": [3.4, 3.55, 11.76], "O99": [4.47, 8.76, 0.38], "O100": [9.95, 9.49, 10.46], "O101": [0.57, 10.22, 11.31], "O102": [11.13, 7.52, 11.95], "O103": [4.73, -1.43, 11.38], "O104": [9.4, 1.2, 6.42], "Ni105": [8.21, 11.82, 6.51]}}, "gap_in_hse06_ev": 4.92, "gap_in_r2scan_ev": 3.86, "levels": [{"charges": "+1/0", "above_valence_edge_in_hse06_ev": 0.81, "below_conduction_edge_in_hse06_ev": 4.11, "above_valence_edge_in_r2scan_ev": 0.48}, {"charges": "0/−1", "above_valence_edge_in_hse06_ev": 1.51, "below_conduction_edge_in_hse06_ev": 3.41, "above_valence_edge_in_r2scan_ev": 1.19}, {"charges": "−1/−2", "above_valence_edge_in_hse06_ev": 3.44, "below_conduction_edge_in_hse06_ev": 1.48, "above_valence_edge_in_r2scan_ev": 2.68}], "vertical_levels": [{"from_charge": "+1", "to_charge": "0", "above_valence_edge_in_hse06_ev": 2.09, "below_conduction_edge_in_hse06_ev": 2.83}, {"from_charge": "0", "to_charge": "−1", "above_valence_edge_in_hse06_ev": 2.53, "below_conduction_edge_in_hse06_ev": 2.4}, {"from_charge": "−1", "to_charge": "0", "above_valence_edge_in_hse06_ev": 0.23, "below_conduction_edge_in_hse06_ev": 4.69}, {"from_charge": "−1", "to_charge": "−2", "above_valence_edge_in_hse06_ev": 5.12, "below_conduction_edge_in_hse06_ev": -0.2, "notes_on_hse06": ["Here it lies within the conduction band."]}, {"from_charge": "−2", "to_charge": "−1", "above_valence_edge_in_hse06_ev": 2.32, "below_conduction_edge_in_hse06_ev": 2.6}], "u_by_charge_in_hse06_ev": {"0": 0.7, "−1": 1.93}, "states_in_hse06": [{"charge": "+1", "unpaired_electrons": 0, "carriers": "on or beside the defect", "lowest_of_the_charges_tried_at_fermi_levels": "below 0.81 eV", "formation_energy_in_r2scan_ev": 5.63, "correction_included_in_hse06_ev": -0.07, "bonds_of_the_added_Ni": "O at 1.78, O at 1.83, O at 1.84, O at 1.86, O at 1.91 Å", "other_minima": [{"uncorrected_energy_over_this_in_hse06_ev": 0.19, "unpaired_electrons": 2}], "unpaired_electrons_tried_in_either_method": [0, 2, 4], "starts": {"HSE06": 2, "r²SCAN": 18}, "largest_force_ev_per_angstrom": 0.049, "relaxed_positions_of_atoms_that_moved_over_0.15_angstrom": {"La1": [6.05, 0.34, 10.27], "La2": [2.68, 11.01, 9.81], "La5": [10.08, 12.07, 10.04], "La7": [2.71, 5.42, 10.37], "La8": [1.36, 2.09, 10.19], "La9": [10.48, 7.72, 5.44], "La10": [8.45, 9.1, 8.45], "La11": [3.66, 0.54, 1.2], "La14": [1.95, 1.22, 4.63], "La15": [4.54, 2.37, 7.84], "La16": [1.96, 6.82, 4.0], "La17": [10.89, 1.97, 7.76], "La19": [10.53, 10.07, 0.58], "La21": [5.96, 0.55, 4.4], "La24": [6.79, 5.14, 8.72], "La25": [5.09, 11.13, 6.89], "La27": [10.07, 3.39, 11.62], "La28": [5.12, 7.09, 2.04], "La30": [8.21, 9.96, 3.75], "La31": [2.66, 8.27, 7.13], "La32": [12.02, 1.11, 1.32], "La33": [2.07, 3.98, 1.58], "La35": [10.66, 5.54, 8.43], "La38": [5.14, 8.12, 9.94], "La41": [2.18, 8.67, 0.4], "O43": [10.15, 1.01, 12.35], "O44": [6.03, 2.89, 9.69], "O46": [12.69, 5.41, 3.24], "O47": [4.08, 9.65, 8.44], "O48": [10.49, 10.07, 4.7], "O49": [8.27, 8.4, 5.72], "O50": [3.84, -0.16, 5.35], "O51": [5.09, 5.75, 10.14], "O52": [11.24, 11.74, 2.17], "O54": [1.19, 9.75, 8.18], "O56": [0.96, 8.7, 5.36], "O57": [8.42, 9.31, 1.3], "O59": [9.56, 3.99, 7.07], "O60": [2.67, 3.48, 8.82], "O61": [6.51, 0.97, 6.93], "O62": [-0.05, 0.38, 9.13], "O65": [0.04, 1.89, 3.14], "O67": [7.13, 11.24, 8.18], "O70": [11.38, 3.48, 9.5], "O72": [10.4, 7.94, 7.92], "O73": [12.1, 3.41, 0.26], "O76": [9.6, 11.26, 7.7], "O77": [3.21, 2.31, 2.84], "O78": [2.76, 7.81, 10.21], "O79": [2.41, 11.72, 2.49], "O81": [0.95, 6.03, 8.72], "O82": [11.84, 5.87, 6.16], "O85": [7.39, 8.57, 10.57], "O86": [1.83, 6.07, 12.48], "O88": [8.32, 12.36, 3.11], "O91": [8.43, 1.0, 8.97], "O94": [5.97, 4.14, 6.79], "O95": [6.53, 7.39, 7.98], "O96": [8.83, 5.38, 10.0], "O97": [12.0, 8.82, 2.05], "O99": [4.66, 8.67, 0.27], "O100": [10.26, 9.86, 10.21], "O101": [0.98, 9.83, 11.35], "O102": [10.91, 7.54, 11.76], "O103": [4.62, -1.29, 11.45], "O104": [9.12, 0.92, 6.42], "Ni105": [8.23, 12.4, 7.26]}}, {"charge": "0", "unpaired_electrons": 1, "carriers": "on or beside the defect", "lowest_of_the_charges_tried_at_fermi_levels": "above 0.81 eV and below 1.51 eV", "formation_energy_in_r2scan_ev": 6.11, "bonds_of_the_added_Ni": "O at 1.79, O at 1.83, O at 1.87, O at 1.88 Å", "atoms_with_most_spin": [{"atom": "Ni105", "spin": 0.95}], "other_minima": [{"uncorrected_energy_over_this_in_hse06_ev": 0.38, "unpaired_electrons": 3}, {"uncorrected_energy_over_this_in_hse06_ev": 0.47, "unpaired_electrons": 3}], "unpaired_electrons_tried_in_either_method": [1, 3], "starts": {"HSE06": 5, "r²SCAN": 16}, "largest_force_ev_per_angstrom": 0.024, "relaxed_positions_of_atoms_that_moved_over_0.15_angstrom": {"La1": [5.97, 0.23, 10.35], "La5": [10.18, 12.12, 10.2], "La10": [8.44, 9.16, 8.56], "La19": [10.49, 10.07, 0.65], "La21": [5.92, 0.55, 4.44], "La25": [5.02, 11.11, 6.92], "La27": [10.1, 3.2, 11.53], "La30": [8.14, 9.95, 3.77], "La32": [12.08, 1.05, 1.38], "La33": [2.08, 3.95, 1.59], "La39": [-0.46, 10.49, 6.55], "La41": [2.12, 8.74, 0.43], "O42": [6.64, 15.2, 3.68], "O46": [12.68, 5.35, 3.21], "O47": [3.88, 9.75, 8.43], "O48": [10.41, 10.09, 4.75], "O50": [3.78, -0.18, 5.37], "O61": [6.56, 0.98, 6.9], "O65": [0.02, 1.84, 3.2], "O67": [7.07, 11.26, 8.18], "O76": [9.56, 11.44, 7.85], "O77": [3.17, 2.26, 2.84], "O78": [2.68, 7.92, 10.29], "O79": [2.38, 11.63, 2.42], "O85": [7.3, 8.6, 10.61], "O86": [1.84, 6.11, 12.49], "O88": [8.29, 12.36, 3.17], "O91": [9.42, 1.76, 9.78], "O96": [8.8, 5.7, 9.77], "O97": [11.94, 8.8, 2.09], "O100": [10.12, 9.78, 10.21], "O101": [0.82, 9.97, 11.33], "O102": [10.93, 7.55, 11.79], "O104": [9.16, 0.99, 6.49], "Ni105": [8.19, 12.37, 7.16]}}, {"charge": "−1", "unpaired_electrons": 2, "carriers": "on or beside the defect", "lowest_of_the_charges_tried_at_fermi_levels": "above 1.51 eV and below 3.44 eV", "formation_energy_in_r2scan_ev": 7.3, "correction_included_in_hse06_ev": 0.19, "bonds_of_the_added_Ni": "O at 2.04, O at 2.07, O at 2.10, O at 2.11, O at 2.13 Å", "atoms_with_most_spin": [{"atom": "Ni105", "spin": 1.73}], "other_minima": [{"uncorrected_energy_over_this_in_hse06_ev": 0.11, "unpaired_electrons": 2}, {"uncorrected_energy_over_this_in_hse06_ev": 0.14, "unpaired_electrons": 0}], "unpaired_electrons_tried_in_either_method": [0, 2], "starts": {"HSE06": 3, "r²SCAN": 14}, "largest_force_ev_per_angstrom": 0.026, "relaxed_positions_of_atoms_that_moved_over_0.15_angstrom": {"La5": [10.16, 12.09, 10.13], "La9": [10.46, 7.68, 5.41], "La10": [8.43, 9.2, 8.58], "La14": [1.94, 1.23, 4.67], "La19": [10.48, 10.05, 0.64], "La21": [5.98, 0.57, 4.46], "La25": [5.02, 11.14, 6.95], "La27": [10.09, 3.2, 11.49], "La28": [5.12, 7.09, 2.05], "La30": [8.2, 9.96, 3.83], "La32": [12.07, 1.04, 1.34], "La33": [2.09, 3.93, 1.56], "La39": [-0.48, 10.51, 6.55], "La41": [2.12, 8.73, 0.43], "O43": [10.19, 0.93, 12.51], "O48": [10.44, 10.02, 4.72], "O49": [8.23, 8.28, 5.59], "O50": [3.85, -0.24, 5.29], "O53": [4.25, 9.12, 5.71], "O56": [0.94, 8.65, 5.34], "O61": [6.37, 1.19, 6.8], "O67": [6.93, 11.12, 8.33], "O76": [9.62, 11.28, 7.86], "O77": [3.17, 2.25, 2.82], "O78": [2.7, 7.93, 10.3], "O79": [2.38, 11.61, 2.39], "O83": [6.04, 8.8, 3.4], "O85": [7.31, 8.56, 10.66], "O86": [1.85, 6.1, 12.49], "O88": [8.32, 12.35, 3.08], "O91": [9.42, 1.76, 9.73], "O93": [6.96, 11.11, 5.4], "O96": [8.83, 5.61, 9.81], "O97": [11.96, 8.78, 2.07], "O100": [10.11, 9.74, 10.3], "O101": [0.83, 9.96, 11.32], "O102": [10.95, 7.51, 11.79], "O104": [9.22, 1.04, 6.37], "Ni105": [8.06, 12.17, 6.88]}}, {"charge": "−2", "unpaired_electrons": 1, "carriers": "on or beside the defect", "lowest_of_the_charges_tried_at_fermi_levels": "above 3.44 eV", "formation_energy_in_r2scan_ev": 9.98, "correction_included_in_hse06_ev": 0.5, "bonds_of_the_added_Ni": "O at 2.04, O at 2.11, O at 2.15, O at 2.16 Å", "atoms_with_most_spin": [{"atom": "Ni105", "spin": 0.95}], "unpaired_electrons_tried_in_either_method": [1, 3], "starts": {"HSE06": 2, "r²SCAN": 13}, "largest_force_ev_per_angstrom": 0.02, "relaxed_positions_of_atoms_that_moved_over_0.15_angstrom": {"La10": [8.42, 9.18, 8.62], "La18": [7.87, 2.9, 6.03], "La21": [5.82, 0.6, 4.43], "La25": [5.0, 11.14, 6.88], "La30": [8.12, 10.0, 3.79], "La39": [-0.58, 10.56, 6.56], "O42": [6.61, 15.25, 3.67], "O48": [10.39, 10.1, 4.74], "O56": [0.87, 8.61, 5.3], "O61": [6.28, 1.08, 6.74], "O65": [0.01, 1.8, 3.23], "O76": [9.66, 11.29, 8.06], "O77": [3.04, 2.04, 2.75], "O82": [11.86, 5.9, 6.13], "O88": [8.25, 12.4, 3.19], "O93": [6.35, 10.81, 4.94], "O96": [8.79, 5.81, 9.74], "O97": [11.96, 8.76, 2.16], "O100": [10.03, 9.65, 10.38], "O101": [0.68, 10.12, 11.27], "O102": [11.0, 7.5, 11.83], "O104": [9.33, 1.07, 6.47], "Ni105": [8.13, 12.34, 7.21]}}]}